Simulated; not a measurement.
{"formula": "C13H14N6O6", "space_group": "P-1", "property": "band gap", "method": {"name": "HSE06, without phonons or spin–orbit coupling, but for the values that name the coupling", "program": "dft", "known_error": "In our tests on crystals of molecules or rare-gas atoms, HSE06's gap was 2 to 4.6 eV narrower than our G₀W₀'s and 3.8 narrower than one measured band gap, though 0.3 above one edge of absorption."}, "notes": ["HSE06's band edges were sought on its k-mesh, at points where the ground state's bands lie at or near their edges, and where its own levels pointed to a narrower gap. So a place that symmetry doesn't fix is usually taken from those bands, and is only rough.", "Coordinates of k are in the reciprocal axes of the conventional cell."], "structure": {"cell": {"a": 7.24, "b": 7.844, "c": 13.664, "alpha": 79.85, "beta": 77.64, "gamma": 67.02}, "sites": [["C", "2i", 0.005, 0.2579, 0.4032], ["C", "2i", 0.0614, 0.2565, 0.6916], ["C", "2i", 0.0801, 0.7173, 0.2217], ["C", "2i", 0.0785, 0.9901, 0.7772], ["C", "2i", 0.0916, 0.4075, 0.6258], ["C", "2i", 0.1861, 0.3885, 0.2566], ["C", "2i", 0.1969, 0.1624, 0.9833], ["C", "2i", 0.2888, 0.2445, 0.8909], ["C", "2i", 0.3358, 0.9672, 0.6211], ["C", "2i", 0.3444, 0.521, 0.1013], ["C", "2i", 0.4178, 0.6667, 0.3507], ["C", "2i", 0.4425, 0.1727, 0.8126], ["C", "2i", 0.4473, 0.3303, 0.7465], ["H", "2i", 0.0237, 0.2537, 0.4806], ["H", "2i", 0.1, 0.5297, 0.9103], ["H", "2i", 0.1135, 0.1331, 0.3706], ["H", "2i", 0.1282, 0.8416, 0.7975], ["H", "2i", 0.1508, 0.7282, 0.5968], ["H", "2i", 0.1953, 0.9397, 0.0654], ["H", "2i", 0.2617, 0.5404, 0.0396], ["H", "2i", 0.2903, 0.9848, 0.5477], ["H", "2i", 0.3398, 0.4943, 0.4545], ["H", "2i", 0.3894, 0.8204, 0.6492], ["H", "2i", 0.4143, 0.6249, 0.0886], ["H", "2i", 0.4591, 0.3815, 0.1061], ["H", "2i", 0.456, 0.0213, 0.6147], ["H", "2i", 0.463, 0.971, 0.196], ["O", "2i", 0.0548, 0.2614, 0.0404], ["O", "2i", 0.2213, 0.3937, 0.5493], ["O", "2i", 0.2737, 0.9809, 0.9986], ["O", "2i", 0.2914, 0.2321, 0.2338], ["O", "2i", 0.3033, 0.8077, 0.3888], ["O", "2i", 0.4341, 0.4952, 0.39], ["N", "2i", 0.0397, 0.4198, 0.3435], ["N", "2i", 0.0707, 0.8824, 0.1683], ["N", "2i", 0.1626, 0.0663, 0.693], ["N", "2i", 0.2051, 0.5445, 0.1963], ["N", "2i", 0.2138, 0.4326, 0.8681], ["N", "2i", 0.3073, 0.4884, 0.7817]], "relaxed_in": "r²SCAN+rVV10", "starting_structure": "a measured one from the Crystallography Open Database"}, "values": {"band_gap_eV": 4.12, "gap_type": "indirect, but nearly direct", "valence_top_at": "zone-boundary point k = (0, 0.5, 0.5)", "conduction_bottom_at": "near k = (0.17, 0.3, 0)", "least_direct_gap_eV": 4.13, "least_direct_gap_at": "zone-boundary point k = (0, 0.5, 0.5)", "band_gap_with_spin_orbit_eV": 4.12}, "ground_state": {"method": "r²SCAN+rVV10", "program": "dft", "energy_above_hull_meV_per_atom": 183, "band_gap_eV": 3.25, "magnetic_order": "none"}, "notes_on_the_results": {"notes": ["Spin–orbit coupling doesn't change the gap in r²SCAN on this structure, and so is taken not to change HSE06's."]}, "run_times": {"this_property": ["HSE06 single point with band energies (78 atoms, 12 k-points, bands at 7 k-points): 46 s on 32 vCPUs (Intel Xeon).", "r²SCAN single point, 2 runs (78 atoms): 17 s (18 k-points) and 33 s (60 k-points) on 16 vCPUs (Intel Xeon).", "r²SCAN single point with band energies, 2 runs (78 atoms, 18 k-points): 33 s (bands at 52 k-points) and 58 s (bands at 96 k-points) on 16 vCPUs (Intel Xeon).", "r²SCAN+SOC single point with band energies (78 atoms, 18 k-points, with a search for the band edges over many further k-points): 97 s on 16 vCPUs (Intel Xeon).", "Together these used 88 vCPU-minutes.", "Of these, the runs added for a study of the band edges with spin–orbit coupling (methods run: r²SCAN, r²SCAN+SOC) used 63 vCPU-minutes.", "A calculation may also rest on runs that weren't added for it."]}}